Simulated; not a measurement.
{"formula": "Cs2Li2PuTe4", "space_group": "C2/m", "property": "effective masses", "method": {"name": "r²SCAN+rVV10 without spin–orbit coupling or phonons, as the bare bands' conductivity masses, averaged over each edge's carriers at 300 K", "program": "The DFT code and BoltzTraP2 26.3.1", "known_error": "We have no test on magnets or on bands as narrow as its electrons', whose masses depend strongly on the functional, and whose real carriers often hop as small polarons."}, "notes": ["A carrier's mass is the harmonic mean over directions.", "The distance to the next band is the least at one k-point, among the states within 0.1 eV of the edge.", "The masses are averaged over magnetic domains.", "The moments are held in their order, which a real crystal may have lost at 300 K. Another order, even of nearly the same energy, can halve or double a heavy mass.", "In reality an actinide's 5f bands are much changed by spin–orbit coupling and by correlation, which are left out, so the figures for any edge that is made of them are only a rough guide.", "The remaining notes are on the crystal's structure and ground state.", "A partly filled 5f shell has several states in r²SCAN, and a calculation can end in one that is up to 0.1 eV per atom above the lowest, with another gap and another ranking of the magnetic orders.", "r²SCAN+rVV10 can choose the wrong magnetic order, or give one to a crystal that really has none."], "caution": "The crystal's structure or ground state is in some doubt; see the notes after the results.", "structure": {"cell": {"a": 16.695, "b": 4.625, "c": 8.696, "beta": 108.82}, "sites": [["Cs", "4i", 0.1366, 0, 0.5643], ["Li", "4i", 0.32, 0, 0.0152], ["Pu", "2a", 0, 0, 0], ["Te", "4i", 0.1918, 0, 0.1642], ["Te", "4i", 0.4848, 0, 0.2265]], "relaxed_in": "r²SCAN+rVV10", "starting_structure": "a calculated one from the Alexandria database"}, "values": {"electron_mass_mₑ": 6.5, "electron_masses_by_direction_mₑ": {"at 6° from a": 3.1, "along b": 12, "at 6° from the normal to the ab plane": 19}, "electron_density_of_states_mass_mₑ": 6.3, "effective_density_of_conduction_states_at_300_K_per_cm3": 4e+20, "distance_to_the_next_conduction_band_of_its_spin_eV": 0.05, "hole_mass_mₑ": 2.0, "hole_masses_by_direction_mₑ": {"along a": 0.99, "along b": 3.3, "normal to the ab plane": 6.2}, "hole_density_of_states_mass_mₑ": 3.2, "effective_density_of_valence_states_at_300_K_per_cm3": 1.4e+20, "distance_to_the_next_valence_band_of_its_spin_eV": 0.04}, "ground_state": {"method": "r²SCAN+rVV10", "program": "dft", "energy_above_hull_meV_per_atom": 6, "magnetic_order": "antiferromagnetic"}, "notes_on_the_results": {"notes": ["The magnetic cell is twice as large as the crystal's primitive cell. That folds the bands, so the next band can be the same one, brought from another wavevector.", "The remaining notes are on the crystal's structure and ground state.", "The ground state's moments on plutonium are the spins alone, without the orbital moments that spin–orbit coupling brings. The real moments on plutonium, and their order, may be quite different, or they may vanish.", "In r²SCAN+rVV10, a gap as narrow as this crystal's is often half the real one, or less."]}, "run_times": {"this_property": ["r²SCAN+rVV10 single point with band energies, 5 runs (18 atoms, 64 k-points, spin-polarised): from 92 s (bands at 51 k-points) to 13 min (bands at 289 k-points) on 16 vCPUs, summing to 26 min.", "BoltzTraP2, band interpolation and Boltzmann transport (18 atoms, 20 bands, 564 irreducible k-points): 11 s on 4 vCPUs (AMD EPYC).", "Together these used 7.0 vCPU-hours."]}}